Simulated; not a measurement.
{"material": "AlN with B on 4.17% of the cation sites and Lu on 4.17% of the cation sites, stress-free", "series": ["AlN with 2 B on cation sites and 2 X on cation sites, in a cell of 48 formula units, stress-free: the element X changes", "AlN with 2 X on cation sites and 2 Lu on cation sites, in a cell of 48 formula units, stress-free: the element X changes", "AlN with n B on cation sites and n Lu on cation sites, in a cell of 48 formula units, stress-free: the number n changes"], "method": "Plane-wave PAW DFT in our DFT code, with static nuclei, in a neutral periodic cell of 48 formula units, Al44B2Lu2N48. Structures were searched with the learned potential PET-MAD, which also proposed the steps, and relaxed on r²SCAN+rVV10's forces at the k-point (¼, ¼, ¼). Values in r²SCAN, PBEsol and LDA are each relaxed again in that functional, on its own lattice, and HSE06's are single points on the r²SCAN+rVV10 structures. Energies, gaps and charges are taken on four k-points that include Γ, after a search for lower electronic states, which also tries spin in the main method, and in the others if the gap is narrow. A gap is between the last filled and the first empty level there, a defect's included. The smooth cutoff is centred at 570 eV, or 510 eV in HSE06. The cell's size and c/a are free, and it keeps its hexagonal shape. The cations are in one fixed quasi-random arrangement. Coordinations are Hoppe's effective ones, with their weighted bond lengths. The dopants' and vacancies' sites aren't searched again in the reversed state, so it can differ in energy. Uniform reversal is a climbing elastic band on which the columns of atoms along c are held in step. The atoms are otherwise free. A barrier is its top over the starting state. That top wasn't tested for a second unstable direction, so a lower way may lie beside it. The polarisation is half the charge that a reversal moves along c, by Berry phases. Those phases, and the images' and the reversed state's energies, are at (¼, ¼, ¼). The steepest slope is the field along c at which the band's own path would run downhill throughout. Nothing is relaxed in a field, so it only estimates the intrinsic coercive field. Real films switch by nuclei and moving walls, at lower fields. The free path holds no atoms, and its barrier depends on the cell's size. It was searched with PET-MAD, on which its way between the saddles rests. The other methods have only the saddle that is highest in the main one.", "known_errors": ["The checks against measurements give mean differences, for r²SCAN+rVV10 unless another method is named. Our marks were set beforehand. A value's is in brackets, and changes between compositions or stresses have to be within 50% of their size, with 80% going the right way.", "The polarisation, against the remanent one of AlScN, AlBN, AlYN, AlGdN, GaScN and ZnMgO films: 7% off on 15 values (mark 10%); the changes are 37% off; 6 of 6 go the right way. This met our marks.", "The steepest slope of a uniform reversal's energy against its polarisation, in stress-free cells, against alloy films' coercive fields: 4.0 times as large on 9 values (mark 50%). This missed our marks. In clamped AlScN it's 6 times. Films switch by nuclei and moving walls.", "That slope's relative changes, against those of coercive fields: the changes are 39% off; 12 of 14 go the right way. This met our marks.", "Barriers have no measured values. Other dopants weren't checked, nor the effects of vacancies.", "VASP's r²SCAN+rVV10 differs by 1% on 6 barriers (of 228 meV per formula unit on average).", "In undoped crystals, on 24 barriers (of 409 meV per formula unit on average), the differences from the RPA are 3% for r²SCAN+rVV10, 4% for r²SCAN, 8% for PBEsol, 4% for LDA and 2% for HSE06.", "The free path is searched twice, the second time harder, and the lower sound one is kept. ", "Our DFT code warns that the Berry phases' mesh is coarse, but 2×2×4 k-points changed 7 polarisations by 0.2% at most.", "Another quasi-random arrangement of the dopants changed 12 uniform barriers by 4% on average, and 19 meV per formula unit at most."], "starting_state": {"r²SCAN+rVV10": {"a_A": 3.107, "c_A": 4.968, "c_over_a": 1.599, "mean_u": 0.3817, "least_and_most_buckling_of_a_column_A": [0.43, 0.75], "volume_per_cation_site_A3": 20.76, "by_element": {"Al": {"coordination": 4.0, "bond_A": 1.89, "bader_charge_e": 2.5}, "B": {"coordination": 3.9, "bond_A": 1.668, "bader_charge_e": 2.18}, "Lu": {"coordination": 4.0, "bond_A": 2.121, "bader_charge_e": 1.92}, "N": {"coordination": 3.8, "bond_A": 1.877, "bader_charge_e": -2.46}}}, "gap_eV": {"r²SCAN+rVV10": 4.73, "HSE06": 5.48}}, "uniform_reversal": {"by the layered hexagonal structure": {"motion": "Each buckled layer flattens, and buckles the other way.", "barrier_meV_per_formula_unit": {"r²SCAN+rVV10": 252.7, "r²SCAN": 261.5, "PBEsol": 218.7, "LDA": 217.8, "HSE06": 253.0}, "polarisation_uC_per_cm2": {"r²SCAN+rVV10": 134.6, "r²SCAN": 134.4, "PBEsol": 133.5, "LDA": 135.6}, "steepest_slope_as_a_field_there_and_back_MV_per_cm": {"r²SCAN+rVV10": [32.2, 32.5], "r²SCAN": [32.8, 33.2], "PBEsol": [28.3, 28.5], "LDA": [28.9, 29.1]}, "reversed_state's_energy_meV_per_formula_unit": {"r²SCAN+rVV10": -4.0, "r²SCAN": -4.7, "PBEsol": -1.6, "LDA": -1.1}, "r²SCAN+rVV10": {"anions'_mean_travel_against_the_cations_A": 1.174, "effective_charge_of_an_anion_over_that_travel_e": -2.97, "images": {"charge_switched_uC_per_cm2": [0.0, 7.9, 18.6, 34.6, 58.5, 91.4, 134.3, 178.6, 212.0, 236.0, 252.1, 262.6, 269.2], "energy_meV_per_formula_unit": [0.0, 17.1, 60.2, 124.1, 195.0, 242.1, 252.9, 241.6, 191.6, 116.9, 50.5, 9.5, -4.0], "largest_force_left_eV_per_A": 0.06}}, "top": {"r²SCAN+rVV10": {"a_A": 3.276, "c_A": 4.234, "c_over_a": 1.292, "mean_u": 0.4997, "least_and_most_buckling_of_a_column_A": [-0.02, 0.01], "volume_per_cation_site_A3": 19.68, "by_element": {"Al": {"coordination": 4.5, "bond_A": 1.939, "bader_charge_e": 2.52}, "B": {"coordination": 3.0, "bond_A": 1.594, "bader_charge_e": 2.21}, "Lu": {"coordination": 4.8, "bond_A": 2.132, "bader_charge_e": 1.91}, "N": {"coordination": 4.1, "bond_A": 1.909, "bader_charge_e": -2.48}}}, "gap_eV": {"r²SCAN+rVV10": 3.38, "HSE06": 4.11}}}}, "lowest_free_path_found": {"search": "PET-MAD relaxed 10 paths, towards 1 reversed state. The one that was kept, by its r²SCAN+rVV10 top, began as the route by the layered hexagonal structure, taken by single columns. It has 23 high summits in PET-MAD, of which r²SCAN+rVV10 refined 1.", "barrier_meV_per_formula_unit": {"r²SCAN+rVV10": 80.5, "r²SCAN": 76.7, "PBEsol": 80.8, "LDA": 84.6, "HSE06": 76.8}, "r²SCAN+rVV10": {"barrier_eV_per_cell": 3.86, "barrier_over_the_lowest_uniform_one": 0.32, "columns_at_the_top": {"under a fifth of the way": 13, "on their way": 1, "over four fifths of the way": 10}}, "top": {"r²SCAN+rVV10": {"a_A": 3.13, "c_A": 4.992, "c_over_a": 1.595, "mean_u": 0.484, "least_and_most_buckling_of_a_column_A": [-0.81, 0.73], "volume_per_cation_site_A3": 21.18, "by_element": {"Al": {"coordination": 3.9, "bond_A": 1.885, "bader_charge_e": 2.5}, "B": {"coordination": 3.5, "bond_A": 1.595, "bader_charge_e": 2.21}, "Lu": {"coordination": 4.2, "bond_A": 2.163, "bader_charge_e": 1.96}, "N": {"coordination": 3.7, "bond_A": 1.862, "bader_charge_e": -2.46}}}, "gap_eV": {"r²SCAN+rVV10": 4.15, "HSE06": 4.91}}}, "changes": {"from": "AlN, stress-free", "the barrier to uniform reversal by the layered hexagonal structure, in meV per formula unit": {"r²SCAN+rVV10": 26.5, "r²SCAN": 26.7, "PBEsol": 24.2, "LDA": 23.7, "HSE06": 29.4, "methods_agree_on_the_sign": "yes"}, "the barrier on the lowest free path found, in meV per formula unit": {"r²SCAN+rVV10": -14.5, "r²SCAN": -14.7, "PBEsol": -11.7, "LDA": -11.4, "HSE06": -15.2, "methods_agree_on_the_sign": "yes"}, "the polarisation that reverses by the layered hexagonal structure, in μC/cm²": {"r²SCAN+rVV10": -0.4, "r²SCAN": -0.3, "PBEsol": -0.3, "LDA": -0.4, "methods_agree_on_the_sign": "too close to tell"}}, "r²SCAN+rVV10_structure_at_the_top_by_the_layered_hexagonal_structure": {"cell_A": [[9.828, 0.0, 0.0], [0.0, 11.349, 0.0], [0.0, 0.0, 8.468]], "fractional_positions": {"Al": "0.9996 0.9987 0.9690; 0.1666 0.2489 0.9690; 0.0013 0.1654 0.2213; 0.1643 0.4152 0.2165; 0.0063 0.0010 0.4718; 0.1663 0.2401 0.4721; 0.0001 0.1644 0.7195; 0.1678 0.4108 0.7254; 0.9995 0.5007 0.9656; 0.1651 0.7518 0.9672; 0.0047 0.6677 0.2222; 0.1707 0.9199 0.2154; 0.9989 0.4990 0.4752; 0.1704 0.7606 0.4738; 0.0024 0.6674 0.7191; 0.1726 0.9216 0.7253; 0.3324 0.0032 0.9692; 0.5002 0.2516 0.9749; 0.3319 0.1630 0.2142; 0.5037 0.4071 0.2189; 0.5002 0.2400 0.4649; 0.3353 0.1692 0.7267; 0.3397 0.4963 0.9713; 0.4974 0.7549 0.9647; 0.3278 0.6708 0.2172; 0.4923 0.9257 0.2156; 0.4914 0.7643 0.4763; 0.3364 0.6692 0.7248; 0.4953 0.9246 0.7261; 0.6677 0.0005 0.9684; 0.8343 0.2486 0.9681; 0.6683 0.1649 0.2211; 0.8375 0.4126 0.2199; 0.6613 0.0024 0.4728; 0.8344 0.2493 0.4728; 0.6652 0.1723 0.7196; 0.8296 0.4133 0.7210; 0.6623 0.4925 0.9683; 0.8357 0.7510 0.9625; 0.8363 0.9195 0.2246; 0.6654 0.4910 0.4724; 0.8359 0.7503 0.4787; 0.6590 0.6634 0.7198; 0.8321 0.9182 0.7167", "B": "0.3332 0.0034 0.4721; 0.5013 0.4112 0.7186", "Lu": "0.3383 0.4972 0.4718; 0.6645 0.6672 0.2220", "N": "0.0026 0.0001 0.2242; 0.1680 0.2486 0.2211; 0.9983 0.1647 0.4705; 0.1534 0.4043 0.4739; 0.0017 0.9982 0.7162; 0.1666 0.2460 0.7192; 0.0006 0.1649 0.9699; 0.1659 0.4157 0.9659; 0.9998 0.5002 0.2199; 0.1658 0.7541 0.2219; 0.0044 0.6685 0.4731; 0.1923 0.9332 0.4716; 0.0006 0.5002 0.7209; 0.1674 0.7536 0.7189; 0.0012 0.6665 0.9676; 0.1633 0.9163 0.9687; 0.3297 0.0034 0.1983; 0.4986 0.2385 0.2210; 0.3337 0.1425 0.4737; 0.5141 0.3999 0.4495; 0.3339 0.0054 0.7424; 0.4991 0.2715 0.7186; 0.3342 0.1727 0.9669; 0.5013 0.4123 0.9932; 0.3300 0.5028 0.2097; 0.4814 0.7635 0.2216; 0.3323 0.6818 0.4772; 0.4745 0.9359 0.4716; 0.3598 0.4850 0.7340; 0.4988 0.7581 0.7189; 0.3323 0.6671 0.9629; 0.5035 0.9192 0.9695; 0.6668 0.9986 0.2244; 0.8355 0.2476 0.2195; 0.6690 0.1661 0.4729; 0.8343 0.4161 0.4776; 0.6641 0.0032 0.7164; 0.8349 0.2478 0.7208; 0.6664 0.1668 0.9673; 0.8336 0.4157 0.9630; 0.6724 0.4839 0.2202; 0.8494 0.7580 0.2206; 0.6621 0.6655 0.4853; 0.8329 0.9173 0.4739; 0.6404 0.4830 0.7204; 0.8326 0.7486 0.7199; 0.6644 0.6636 0.9554; 0.8329 0.9180 0.9667"}}, "run_times": ["one route's r²SCAN+rVV10 relaxations and elastic bands in our DFT code, with starts and steps from PET-MAD (96 atoms): 632 s on 8 vCPUs (AMD EPYC 9755).", "a search for paths with PET-MAD, and its r²SCAN+rVV10 saddles in our DFT code, 2 runs (96 atoms): 2,710 to 5,663 s each on 16 vCPUs (AMD EPYC 9755, Intel Xeon 6975P-C).", "r²SCAN+rVV10 single points in our DFT code, with a search for lower electronic states and Bader charges (96 atoms): 367 s on 8 vCPUs (AMD EPYC 9755).", "the phases, bands and saddle relaxed again in r²SCAN, in our DFT code, with steps from PET-MAD (96 atoms): 477 s on 8 vCPUs (AMD EPYC 9755).", "r²SCAN single points in our DFT code, with a search for lower electronic states (96 atoms): 120 s on 8 vCPUs (AMD EPYC 9755).", "the phases, bands and saddle relaxed again in PBEsol, in our DFT code, with steps from PET-MAD (96 atoms): 455 s on 8 vCPUs (AMD EPYC 9755).", "PBEsol single points in our DFT code, with a search for lower electronic states (96 atoms): 54 s on 8 vCPUs (AMD EPYC 9755).", "the phases, bands and saddle relaxed again in LDA, in our DFT code, with steps from PET-MAD (96 atoms): 313 s on 8 vCPUs (AMD EPYC 9755).", "LDA single points in our DFT code, with a search for lower electronic states (96 atoms): 55 s on 8 vCPUs (AMD EPYC 9755).", "HSE06 single points in our DFT code, with a search for lower electronic states (96 atoms): 33 s on one H100.", "r²SCAN+rVV10 single points in our DFT code, with a search for lower electronic states and Berry phases (96 atoms): 200 s on 8 vCPUs (AMD EPYC 9755).", "r²SCAN single points in our DFT code, with a search for lower electronic states and Berry phases (96 atoms): 136 s on 8 vCPUs (AMD EPYC 9755).", "PBEsol single points in our DFT code, with a search for lower electronic states and Berry phases (96 atoms): 117 s on 8 vCPUs (AMD EPYC 9755).", "LDA single points in our DFT code, with a search for lower electronic states and Berry phases (96 atoms): 72 s on 8 vCPUs (AMD EPYC 9755)."]}